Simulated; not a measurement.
{"formula": "V2Rh3Zn", "space_group": "P4/mmm", "property": "electric field gradients and quadrupole couplings", "method": {"name": "r²SCAN", "program": "dft", "known_error": "In our tests on 74 crystals, none a known magnet or with a U, 83 quadrupole couplings lay typically 10% from the measured ones, but small ones can be far off, and in four salts with nearly degenerate d orbitals Fe's Mössbauer splittings were mostly 1.6 to 3 times too large."}, "notes": ["The gradients are for atoms at rest. Vzz is the tensor's principal value of largest size. A coupling is the size of eQVzz/h, for the isotope's tabulated quadrupole moment Q (Stone, IAEA, INDC(NDS)-0833, 2021). A site's number counts its element's sites in the structure's order.", "The gradients are those of the magnetic state, whose order, uneven filling of the orbitals or slight distortion can give a site a gradient or an asymmetry that the structure's symmetry forbids. Where it makes a site's atoms differ, the largest is given. An NQR line leaves out the hyperfine field of that order, which would split it.", "The remaining notes are on the crystal's structure and ground state.", "r²SCAN can give a metal moments that are too large, or that the real one lacks, and can choose the wrong order."], "caution": "Some of these results are doubtful; see the notes after them.", "values": {"sites": {"V": {"Vzz_1e21_V_per_m2": 1.22, "asymmetry": 0.0, "Vzz_axis": "along c", "isotope": "51V", "quadrupole_coupling_size_MHz": 1.54, "highest_NQR_line_MHz": 0.33}, "Rh1": {"Vzz_1e21_V_per_m2": 5.5, "asymmetry": 0.0}, "Rh2": {"Vzz_1e21_V_per_m2": 3.73, "asymmetry": 0.0}, "Zn": {"Vzz_1e21_V_per_m2": -0.37, "asymmetry": 0.0, "isotope": "67Zn", "quadrupole_coupling_size_MHz": 1.11, "highest_NQR_line_MHz": 0.332}}}, "structure": {"cell": {"a": 2.811, "c": 10.254}, "sites": [["V", "2g", 0, 0, 0.1731], ["Rh", "1c", 0.5, 0.5, 0], ["Rh", "2h", 0.5, 0.5, 0.3309], ["Zn", "1b", 0, 0, 0.5]], "relaxed_in": "r²SCAN", "starting_structure": "a calculated one from the Alexandria database"}, "ground_state": {"method": "r²SCAN", "program": "dft", "energy_above_hull_meV_per_atom": 26, "magnetic_order": "antiferromagnetic"}, "notes_on_the_results": {"notes": ["By Löwdin's projections, V's d orbitals hold 3.79 electrons, and dxy + dx²−y² − (dxz + dyz)/2 − dz² is +0.12, with z along the axis of Vzz. These counts move charge from anions to cations, so they compare only between sites with like neighbours, and to about 0.03 electron. A positive imbalance makes Vzz more positive, but uneven p orbitals, which aren't counted, often outweigh it.", "At Rh1, Rh2 and Zn, a coarser mesh of k-points may change the gradient by up to a quarter, or by 0.04 × 10²¹ V/m² where it is small."]}, "run_times": {"this_property": ["r²SCAN single point with electric field gradients, 2 runs (12 atoms, spin-polarised): 23 s (676 k-points) and 39 s (1,156 k-points) on 16 vCPUs (AMD EPYC).", "r²SCAN single point (12 atoms, 648 k-points, spin-polarised): 37 s on 16 vCPUs (AMD EPYC).", "Together these used 26 vCPU-minutes."]}}